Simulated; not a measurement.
{"formula": "C12H17NO6", "space_group": "P2_1", "property": "orbital make-up of the electronic states", "method": {"name": "r²SCAN+rVV10, with Löwdin's projections of the states", "program": "our DFT code", "known_error": "In our tests on 61 crystals, our DFT code and VASP agreed within 0.05 eV on a centre and 1 point on a share nine times in ten, but another choice of orbitals often changes a share by 10 to 60% of itself, and typically moves a centre by 0.1 eV, or by 0.3 for an early metal's d and 0.7 for a metal's p."}, "notes": ["Our DFT code projects the states on free atoms' orbitals, made orthogonal by Löwdin's method, and our own script averages over energy, so counts and shares are approximate.", "A shell's centre is the mean energy of the middle 80% of its filled states, over all its element's atoms, and its marks are the means around their 10% and 90% points. Its count includes its share of the bonds, so a formally empty shell has one too.", "What a shell has below the lowest energy that is counted, as in the 2s bands of N, O and F, is left out, so its count can be short.", "Energies are from the valence-band top, and states are counted down to −12 eV. A shell may have gaps between its marks, so its centre is a mean and needn't be a level. Weight in a distant band can pull a mark far out, and the centre too.", "The shares of the highest filled and the lowest empty state are means over any states that are degenerate with them. Those within 0.3 eV can differ, since a flatter band nearby can outweigh that state.", "The rest of the states lies in shells that aren't named, such as most elements' outer s, or in no orbital, as between the atoms.", "The remaining notes are on the crystal's structure and ground state.", "The gap in r²SCAN+rVV10 is typically 20 to 30% too narrow, by our tests."], "values": {"filled_shells": {"C 2p": {"electrons_per_atom": 2.7, "centre_eV": -4.46, "lower_mark_eV": -8.9, "upper_mark_eV": -0.7}, "H 1s": {"electrons_per_atom": 0.6, "centre_eV": -5.45, "lower_mark_eV": -9.5, "upper_mark_eV": -2.3}, "O 2p": {"electrons_per_atom": 4.7, "centre_eV": -3.35, "lower_mark_eV": -7.8, "upper_mark_eV": -0.5}, "N 2p": {"electrons_per_atom": 4.0, "centre_eV": -6.97, "lower_mark_eV": -8.9, "upper_mark_eV": -3.5}}, "shares_within_0.3_eV_of_the_valence_band_top_percent": {"C 2p": 50, "O 2p": 46, "H 1s": 2, "the rest": 2}, "shares_within_0.3_eV_of_the_conduction_band_bottom_percent": {"C 2p": 84, "O 2p": 6, "H 1s": 2, "N 2p": 1, "the rest": 8}, "shares_of_the_highest_filled_state_percent": {"O 2p": 71, "C 2p": 24, "H 1s": 1, "N 2p": 1, "the rest": 4}, "shares_of_the_lowest_empty_state_percent": {"C 2p": 85, "O 2p": 5, "H 1s": 1, "N 2p": 1, "the rest": 8}}, "structure": {"cell": {"a": 6.32, "b": 13.448, "c": 7.467, "beta": 108.56}, "sites": [["C", "2a", 0.0122, 0, 0.1804], ["C", "2a", 0.1306, 0.8034, 0.8595], ["C", "2a", 0.1738, 0.8339, 0.6775], ["C", "2a", 0.2285, 0.4699, 0.8525], ["C", "2a", 0.2741, 0.113, 0.8348], ["C", "2a", 0.3062, 0.1069, 0.6591], ["C", "2a", 0.322, 0.7557, 0.6251], ["C", "2a", 0.362, 0.7871, 0.4429], ["C", "2a", 0.3608, 0.5097, 0.2026], ["C", "2a", 0.3901, 0.5168, 0.0256], ["C", "2a", 0.4262, 0.0685, 0.9913], ["C", "2a", 0.4878, 0.0544, 0.6408], ["H", "2a", 0.0253, 0.0808, 0.1892], ["H", "2a", 0.0696, 0.975, 0.0647], ["H", "2a", 0.1214, 0.9683, 0.3119], ["H", "2a", 0.1512, 0.3327, 0.4194], ["H", "2a", 0.1472, 0.6501, 0.4753], ["H", "2a", 0.1309, 0.152, 0.851], ["H", "2a", 0.1587, 0.3301, 0.7344], ["H", "2a", 0.1731, 0.3308, 0.9636], ["H", "2a", 0.1911, 0.1427, 0.5363], ["H", "2a", 0.2654, 0.9045, 0.7043], ["H", "2a", 0.2217, 0.4681, 0.2201], ["H", "2a", 0.2512, 0.7688, 0.1674], ["H", "2a", 0.2782, 0.4893, 0.7301], ["H", "2a", 0.4088, 0.3351, 0.9046], ["H", "2a", 0.4039, 0.0743, 0.129], ["H", "2a", 0.4832, 0.7538, 0.7371], ["H", "2a", 0.4881, 0.5477, 0.496], ["O", "2a", 0.0293, 0.3455, 0.4703], ["O", "2a", 0.0669, 0.2915, 0.146], ["O", "2a", 0.2135, 0.7497, 0.2931], ["O", "2a", 0.2222, 0.6605, 0.6086], ["O", "2a", 0.3017, 0.7943, 1.0047], ["O", "2a", 0.4868, 0.3429, 0.5603], ["N", "2a", 0.2444, 0.3582, 0.8658]], "relaxed_in": "r²SCAN+rVV10", "starting_structure": "a measured one from the Crystallography Open Database"}, "ground_state": {"method": "r²SCAN+rVV10", "program": "our DFT code", "energy_above_hull_meV_per_atom": 148, "magnetic_order": "none"}, "run_times": {"this_property": ["Our DFT code, r²SCAN+rVV10 single point with density of states (72 atoms, 60 k-points, 400-point k-mesh for the density of states): 7.9 min on 16 vCPUs (Intel Xeon)."]}}